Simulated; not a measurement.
{"formula": "Tl2Ba2O5", "space_group": "Pnma", "property": "orbital make-up of the electronic states", "method": {"name": "r²SCAN, with Löwdin's projections of the states", "program": "our DFT code", "known_error": "In our tests on 61 crystals, our DFT code and VASP agreed within 0.05 eV on a centre and 1 point on a share nine times in ten, but another choice of orbitals often changes a share by 10 to 60% of itself, and typically moves a centre by 0.1 eV, or by 0.3 for an early metal's d and 0.7 for a metal's p."}, "notes": ["Our DFT code projects the states on free atoms' orbitals, made orthogonal by Löwdin's method, and our own script averages over energy, so counts and shares are approximate.", "A shell's centre is the mean energy of the middle 80% of its filled states, over all its element's atoms, and its marks are the means around their 10% and 90% points. Its count includes its share of the bonds, so a formally empty shell has one too.", "What a shell has below the lowest energy that is counted, as in the 2s bands of N, O and F, is left out, so its count can be short.", "Energies are from the valence-band top, and states are counted down to −12 eV, or −17 for Tl 6s and Ba 5p. A shell may have gaps between its marks, so its centre is a mean and needn't be a level. Weight in a distant band can pull a mark far out, and the centre too.", "The shares of the highest filled and the lowest empty state are means over any states that are degenerate with them. Those within 0.3 eV can differ, since a flatter band nearby can outweigh that state.", "The rest of the states lies in shells that aren't named, such as most elements' outer s, or in no orbital, as between the atoms. Most metals' empty p shells aren't projected on, so their neighbours' counts and shares take in part of that weight.", "The empty d shell of Ba is projected on for the shares, and not for the counts.", "The d shell of Ba is wide enough to take in part of the neighbours' states, so its weight in the filled states can be too high.", "These states are calculated without spin–orbit coupling, which would split Ba 5p and Tl 6p."], "values": {"filled_shells": {"Tl 6s": {"electrons_per_atom": 0.9, "centre_eV": -5.66, "lower_mark_eV": -7.1, "upper_mark_eV": -3.7}, "Tl 6p": {"electrons_per_atom": 0.8, "centre_eV": -3.12, "lower_mark_eV": -8.4, "upper_mark_eV": -1.8}, "Ba 5p": {"electrons_per_atom": 5.9, "centre_eV": -11.34, "lower_mark_eV": -11.7, "upper_mark_eV": -10.2}, "O 2p": {"electrons_per_atom": 5.1, "centre_eV": -2.04, "lower_mark_eV": -5.2, "upper_mark_eV": -1.1}}, "shares_within_0.3_eV_of_the_valence_band_top_percent": {"O 2p": 79, "Tl 6s": 6, "Tl 6p": 2, "Ba 5d": 1, "the rest": 12}, "shares_within_0.3_eV_of_the_conduction_band_bottom_percent": {"O 2p": 50, "Tl 6s": 19, "Tl 6p": 2, "Ba 5d": 1, "the rest": 27}, "shares_of_the_highest_filled_state_percent": {"O 2p": 80, "Tl 6s": 7, "Tl 6p": 1, "Ba 5d": 1, "the rest": 11}, "shares_of_the_lowest_empty_state_percent": {"O 2p": 62, "Tl 6s": 10, "the rest": 27}}, "structure": {"cell": {"a": 6.072, "b": 17.265, "c": 6.307}, "sites": [["Tl", "4a", 0, 0, 0], ["Tl", "4c", 0.0249, 0.25, 0.0521], ["Ba", "8d", 0.0056, 0.1108, 0.5161], ["O", "4c", 0.3878, 0.25, 0.1198], ["O", "8d", 0.038, 0.6382, 0.0675], ["O", "8d", 0.2576, 0.5129, 0.729]], "relaxed_in": "r²SCAN", "starting_structure": "a measured one from the Crystallography Open Database"}, "ground_state": {"method": "r²SCAN", "program": "our DFT code", "energy_above_hull_meV_per_atom": 0, "magnetic_order": "none"}, "notes_on_the_results": {"notes": ["The highest energy at which Ba 5p holds most of the states is −11.09 eV, with no empty range between that and the next filled states.", "The remaining notes are on the crystal's structure and ground state.", "At its size, the gap in r²SCAN is typically 20 to 40% too narrow, by our tests, and can be under half the real one."]}, "run_times": {"this_property": ["Our DFT code, r²SCAN single point with density of states, 2 runs (36 atoms, 75 k-points, 324-point k-mesh for the density of states): 76 to 93 s each on 16 vCPUs (AMD EPYC).", "Of these, the runs added for the analysis of the shells (methods run: r²SCAN) used 20 vCPU-minutes.", "Of these, the runs added for the analysis of the band edges (methods run: r²SCAN) used 25 vCPU-minutes.", "A calculation may also rest on runs that weren't added for it."]}}